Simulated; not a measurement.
{"title": "Dissociative adsorption, on bare anatase TiO₂(101): TiCl₄ dissociates at its bond to Cl", "sort": "dissociative adsorption", "process": "Steps of this sort occur in chemical vapour and atomic layer deposition. These molecules and this surface are one of many combinations that were calculated for comparison, and need not be a working process.", "equation": "TiCl₄ → TiCl₃* + Cl*", "notation": "A star marks what is bound to the surface.", "surface": "bare anatase TiO₂(101)", "molecules": ["TiCl₄, titanium tetrachloride"], "series": [{"series": "on several surfaces: TiCl₄ dissociates at its bond to Cl", "what_changes": "the surface", "here": "bare anatase TiO₂(101)"}, {"series": "on bare anatase TiO₂(101): MCl₄ dissociates at its bond to Cl", "what_changes": "the central atom M", "here": "Ti"}, {"series": "on bare anatase TiO₂(101): TiL₄ dissociates at its bond to L", "what_changes": "the ligand L", "here": "Cl"}, {"series": "on bare anatase TiO₂(101): TiCl₄ loses one Cl after another, the first as it arrives from the gas", "what_changes": "the number of ligands already lost", "here": 0}], "method": {"slab": "The slab was cut from the bulk crystal, with 4 corrugated layers, of which the lowest is held. Its back is bare and relaxed. The cell has r²SCAN+rVV10's own lattice constants. For this record DFT relaxed all but the 36 held atoms of the slab's 144 (Ti₄₈O₉₆), in a periodic cell of 11.33 by 10.25 Å at 90° (1.16 nm²) that is 30 Å high. Any DFT that went into making the slab beforehand, as for its lattice constants, was done in our DFT code, another plane-wave PAW code.", "dft": "Plane-wave PAW DFT in VASP 6.6.1, with a cutoff of 500 eV, the Γ point alone, Gaussian smearing of 0.01 eV and a dipole correction. Each gas is one molecule in a box, at the same cutoff. The PAW datasets are VASP's Cl_h, O_GW_new and Ti_sv_GW, whose projectors are applied in real space on slabs. Structures were converged on r²SCAN+rVV10's own forces, to 0.03 eV/Å unless a doubt says otherwise, by our optimiser, in which a learned potential only chooses the next point. Each energy is then a single point from a fresh start, with its total moment held at a whole number. Where a closed shell on a slab had orbitals that polarise easily, or a narrow gap, a start with opposed moments was tried too, and a triplet if that won, if the gap was narrow or, in r²SCAN+rVV10, if one atom had filled and empty levels close together. A molecule with a small gap was tried at other total moments. Other methods began from r²SCAN+rVV10's moments, and on a slab kept an open shell's total. The lowest state is given, and that search can miss a lower one. The values in HSE06-D3(BJ), rev-vdW-DF2 and RPBE are such single points on r²SCAN+rVV10's structures, and not those methods' own minima or saddles. RPBE has no dispersion term, so can put a state that dispersion binds, as it does a large adsorbed molecule, far too high. Short launches in RPBE start each run, seed its spins, and print the charges of r²SCAN+rVV10's orbitals, which they then hold still. Their energies and forces, of which VASP can warn, aren't used.", "search": "Paths were searched with the potential PET-MAD (PET-MAD-S 1.6, learned from r²SCAN without spin), with D3(BJ) added. From 10 choices of reacting atoms it relaxed 197 poses with the bonds half made, tried to climb from 17 of them to saddles, and drove the bonds from 20 other starts, and found 23 paths, repeats included. The choices were of these sorts: with the molecule's Ti brought to an O atom bonded to two Ti, and its Cl to a Ti atom bonded to five O, across the bond between those; with the molecule's Ti brought to an O atom bonded to two Ti, and its Cl to a Ti atom bonded to five O; with the molecule's Ti brought to an O atom bonded to three Ti, and its Cl to a Ti atom bonded to five O, across the bond between those; with the molecule's Ti brought to an O atom bonded to three Ti, and its Cl to a Ti atom bonded to five O. A second learned potential made 130 further searches for saddles and relaxed 200 poses of the adsorbed gas. 2 of the lowest paths were then tried in DFT. The record gives one that runs downhill from the gas if there is one, and otherwise the lowest, preferring those without side reactions. Each saddle has a negative curvature in DFT, and was followed down on both sides. A lower path, or another reaction altogether, may exist. Any barrier between the gas and the path's start wasn't searched for in DFT.", "zero_point_terms": "They are harmonic, from the vibrations of 12 atoms at and around the reacting bonds, with all the others held. Each is for r²SCAN+rVV10's own states, and needn't suit a method whose value is between others. DFT's are from central differences of 0.03 Å, which soften the turning of an X–H, so that a free H₂'s or HF's reads up to about 200i cm⁻¹. "}, "known_errors": ["This sort of step missed our check against measurements. Against 2 measured activation energies of water's and methanol's sticking on Si(001), with zero-point terms added, r²SCAN+rVV10 was off by 0.45 eV on average (123% of their mean size), and too low in each. On the same structures the error was 0.27 eV (74%) in HSE06-D3(BJ), 0.33 eV (92%) in rev-vdW-DF2, 0.15 eV (40%) in RPBE. An apparent activation energy of sticking is only a rough measure of the saddle's energy from the gas. No precursor was checked. These checks, and any counts of repeated searches, are from calculations in our DFT code, another code. On our DFT code's structures for 81 cases, VASP's barriers and energies differed from that code's by a mean 0.016 eV in r²SCAN+rVV10 (1.4% of their mean size), by 0.009 eV or less in HSE06-D3(BJ) and RPBE (under 1%), and by 0.031 eV in rev-vdW-DF2 (3%). In the 38 quickest of 64 cases that were repeated whole, r²SCAN+rVV10's values differed by a median 0.013 eV (1%). But three of those searches ended with another path or site, and had values up to fourfold, or 1.5 eV, apart.", "In 97 random steps of this kind, searched with one potential, a second search with twice the tries found a path more than 0.1 eV lower, or one with no barrier, in 16, where barriers averaged 0.9 eV. Three slower ones hadn't ended, and neither search can find a mechanism that wasn't among its routes.", "In our DFT code, a finer k-mesh moved barriers and reaction energies by under 0.01 eV on average (under 1%), and by 0.17 eV at most.", "Energies are electronic ones, extrapolated to no smearing, with no zero-point, thermal or entropy terms and no spin–orbit coupling. They hold for this slab and coverage, and the slab's size wasn't varied for this case."], "reacting_bonds": {"site_and_mechanism": "with the molecule's Ti brought to an O atom bonded to two Ti, and its Cl to a Ti atom bonded to five O, across the bond between those", "bonds_to_form": ["Ti145–O139", "Cl146–Ti133"], "bonds_to_break": ["Ti145–Cl146"], "bonds_free_to_break_or_stay": ["O139–Ti133"]}, "outcome": "One saddle was found on the path.", "values": [{"quantity": "barrier", "definition": "The energy of the saddle less that of the adsorbed complex. The path itself starts 0.14 eV above the latter, and no barrier between those two was calculated. In RPBE, another of the path's saddles or minima gives a larger value, which is the one given.", "eV": {"r²SCAN+rVV10": 0.33, "HSE06-D3(BJ)": 0.33, "rev-vdW-DF2": 0.23, "RPBE": 0.17}, "agreement": "The slab's 3 methods with dispersion span 0.10 eV, or 30% of r²SCAN+rVV10's value.", "zero_point_term_to_add_eV": {"r²SCAN+rVV10": -0.03}}, {"quantity": "saddle's energy from the gas", "definition": "The energy of the saddle less that of the reactants apart. It's negative where the saddle lies below the gas's level.", "eV": {"r²SCAN+rVV10": -1.45, "HSE06-D3(BJ)": -1.7, "rev-vdW-DF2": -1.14, "RPBE": 0.28}, "agreement": "The slab's 3 methods with dispersion agree on the sign, and span 0.56 eV, or 39% of r²SCAN+rVV10's value. RPBE, without dispersion, has the opposite sign to r²SCAN+rVV10.", "zero_point_term_to_add_eV": {"r²SCAN+rVV10": 0.01}}, {"quantity": "reverse barrier", "definition": "The energy of the saddle less that of the path's end.", "eV": {"r²SCAN+rVV10": 0.25, "HSE06-D3(BJ)": 0.23, "rev-vdW-DF2": 0.25, "RPBE": 0.16}, "agreement": "The slab's 3 methods with dispersion span 0.02 eV, or 8% of r²SCAN+rVV10's value.", "zero_point_term_to_add_eV": {"r²SCAN+rVV10": -0.02}}, {"quantity": "largest rise", "definition": "Each method's own largest rise from one state to a later one, between the reactants and the products, among the states that it calculated. In r²SCAN+rVV10 it's from the adsorbed complex to the saddle.", "eV": {"r²SCAN+rVV10": 0.33, "HSE06-D3(BJ)": 0.33, "rev-vdW-DF2": 0.23, "RPBE": 0.56}, "agreement": "The slab's 3 methods with dispersion span 0.10 eV, or 30% of r²SCAN+rVV10's value.", "zero_point_term_to_add_eV": {"r²SCAN+rVV10": -0.03}}, {"quantity": "adsorption energy", "definition": "The energy of the adsorbed complex less that of the reactants apart. It's negative where the gas binds, before it reacts. Places near the reacting sites were searched, and DFT also began from the lowest pose of a separate search over the whole face.", "eV": {"r²SCAN+rVV10": -1.78, "HSE06-D3(BJ)": -2.03, "rev-vdW-DF2": -1.37, "RPBE": 0.56}, "agreement": "The slab's 3 methods with dispersion agree on the sign, and span 0.66 eV, or 37% of r²SCAN+rVV10's value. RPBE, without dispersion, has the opposite sign to r²SCAN+rVV10.", "zero_point_term_to_add_eV": {"r²SCAN+rVV10": 0.03}}, {"quantity": "reaction energy", "definition": "The energy of the path's end less that of the reactants apart. It's negative where the step releases energy. The product is the minimum in which this path ends, and may not be the lowest.", "eV": {"r²SCAN+rVV10": -1.7, "HSE06-D3(BJ)": -1.93, "rev-vdW-DF2": -1.39, "RPBE": 0.12}, "agreement": "The slab's 3 methods with dispersion agree on the sign, and span 0.54 eV, or 32% of r²SCAN+rVV10's value. RPBE, without dispersion, has the opposite sign to r²SCAN+rVV10.", "zero_point_term_to_add_eV": {"r²SCAN+rVV10": 0.03}}], "rate_constants": {"about": "log₁₀ of rates in s⁻¹ over one saddle at one site, by harmonic transition-state theory. Each takes its method's energies, and r²SCAN+rVV10's quantum vibrations of the atoms that the zero-point terms cover, with those under 50 cm⁻¹ raised to that. The spread is that of the methods with dispersion. It isn't the whole error, since tunnelling, other paths, anharmonic motion and the other atoms' entropy are left out. None is given where a barrier is too low for the theory, or from a molecule that the method binds by under 3kT. They haven't been checked against measurements, and aren't rates of growth or etching.", "tables": [{"of": "From the adsorbed complex over the saddle. The molecule can desorb instead, so this doesn't rank gases by how readily they react. In RPBE another saddle or minimum gives a larger rise, so there the step is probably slower.", "rates": [{"celsius": 100, "log10_per_second": {"r²SCAN+rVV10": 9.4, "HSE06-D3(BJ)": 9.4, "rev-vdW-DF2": 10.6, "RPBE": null}, "spread_in_decades": 1.2}, {"celsius": 200, "log10_per_second": {"r²SCAN+rVV10": 10.3, "HSE06-D3(BJ)": 10.3, "rev-vdW-DF2": 11.3, "RPBE": null}, "spread_in_decades": 1.0}, {"celsius": 300, "log10_per_second": {"r²SCAN+rVV10": 10.9, "HSE06-D3(BJ)": 10.9, "rev-vdW-DF2": 11.7, "RPBE": null}, "spread_in_decades": 0.8}, {"celsius": 400, "log10_per_second": {"r²SCAN+rVV10": 11.3, "HSE06-D3(BJ)": 11.3, "rev-vdW-DF2": 12.0, "RPBE": null}, "spread_in_decades": 0.7}]}, {"of": "Backwards from the path's end over the saddle.", "rates": [{"celsius": 100, "log10_per_second": {"r²SCAN+rVV10": 9.8, "HSE06-D3(BJ)": 10.0, "rev-vdW-DF2": 9.7, "RPBE": 11.0}, "spread_in_decades": 0.3}, {"celsius": 200, "log10_per_second": {"r²SCAN+rVV10": 10.5, "HSE06-D3(BJ)": 10.7, "rev-vdW-DF2": 10.4, "RPBE": 11.4}, "spread_in_decades": 0.3}, {"celsius": 300, "log10_per_second": {"r²SCAN+rVV10": 10.9, "HSE06-D3(BJ)": 11.1, "rev-vdW-DF2": 10.9, "RPBE": 11.7}, "spread_in_decades": 0.2}, {"celsius": 400, "log10_per_second": {"r²SCAN+rVV10": 11.3, "HSE06-D3(BJ)": 11.4, "rev-vdW-DF2": 11.2, "RPBE": 11.9}, "spread_in_decades": 0.2}]}]}, "notes": ["A separate search over sites and conformers found no product of this equation alone that lies more than 0.05 eV below this path's.", "HSE06-D3(BJ)'s exact exchange is on VASP's coarser grid (PRECFOCK = Fast). "], "states": {"about": "All of these are r²SCAN+rVV10's, unless a key names another method. An atom's number is its place in the cell, and a bonded neighbour is any atom within about 1.3 times the sum of the covalent radii, which at a saddle can be a mere contact. Energies count from the surface before the step, with any arriving gas far away. An imaginary wavenumber is from DFT's curvature along a direction that the optimiser's model gave, so its size is roughly a lower limit. A slab's gap and edges are those of the whole thin slab at its k-points, surface states and underside included, so they aren't the material's own. Where a molecule has no bound empty level, its LUMO is a state of its box. The dipole is the whole cell's, and is positive where its positive end is on top. Bader's charges are from VASP's smooth valence density, in basins that critic2 found, and in tests lay up to 0.23 e from those of our DFT code (about 6% of Si's, and 10% of H's). ", "in_order": [{"state": "the surface before the step", "is": "a minimum", "lengths_Å": {"O139–Ti133": 1.82}, "bonded_neighbours_Å": {"O139": "Ti133 1.82, Ti115 1.83"}, "bader_charges_e": {"Ti133": 2.27, "O139": -1.03}, "gap_eV": {"r²SCAN+rVV10": 2.89, "HSE06-D3(BJ)": 4.04}, "band_edges_from_the_vacuum_eV": {"r²SCAN+rVV10": {"highest_filled": -7.85, "lowest_empty": -4.97}, "HSE06-D3(BJ)": {"highest_filled": -8.58, "lowest_empty": -4.54}}, "dipole_e_Å": 0.0}, {"state": "the arriving gas", "is": "a molecule of TiCl₄", "lengths_Å": {"Ti145–Cl146": 2.17}, "bonded_neighbours_Å": {"Ti145": "Cl149 2.17, Cl148 2.17, Cl146 2.17, Cl147 2.17", "Cl146": "Ti145 2.17"}, "bader_charges_e": {"Ti145": 2.01, "Cl146": -0.5}, "homo_lumo_gap_eV": {"r²SCAN+rVV10": 4.08, "HSE06-D3(BJ)": 5.12}}, {"state": "the adsorbed complex", "is": "a minimum off the path, the lowest that was found with the gas whole, which may lie at another site", "energy_eV": -1.78, "lengths_Å": {"Ti145–Cl146": 2.54, "Ti145–O144": 1.91, "Ti145–O141": 1.91}, "bonded_neighbours_Å": {"O141": "Ti145 1.91, Ti117 1.94, Ti135 2.05", "O144": "Ti145 1.91, Ti120 1.95, Ti138 2.05", "Ti145": "O144 1.91, O141 1.91, Cl148 2.22, Cl147 2.49, Cl146 2.54, Cl149 2.55", "Cl146": "Ti135 2.41, Ti145 2.54"}, "bader_charges_e": {"O141": -1.16, "O144": -1.16, "Ti145": 2.17, "Cl146": -0.57, "sum over the atoms from the gas": -0.06}, "gap_eV": {"r²SCAN+rVV10": 2.34, "HSE06-D3(BJ)": 3.31}, "dipole_e_Å": -0.52, "other_bonds_since_the_reactants": "Ti133–Cl147, Ti135–Cl146, Ti138–Cl149, O141–Ti145 and O144–Ti145 formed"}, {"state": "the path's start", "is": "a minimum", "energy_eV": -1.64, "lengths_Å": {"Ti145–O139": 1.87, "Cl146–Ti133": 2.53, "Ti145–Cl146": 2.46, "O139–Ti133": 2.03}, "bonded_neighbours_Å": {"O139": "Ti145 1.87, Ti115 1.94, Ti133 2.03", "Ti145": "O139 1.87, Cl149 2.22, Cl147 2.25, Cl148 2.25, Cl146 2.46", "Cl146": "Ti145 2.46, Ti133 2.53"}, "bader_charges_e": {"Ti133": 2.32, "O139": -1.18, "Ti145": 2.11, "Cl146": -0.6, "sum over the atoms from the gas": -0.1}, "gap_eV": {"r²SCAN+rVV10": 2.71, "HSE06-D3(BJ)": 3.73}, "dipole_e_Å": -0.41, "other_bonds_since_the_reactants": "Ti135–Cl148 and Ti138–Cl147 formed"}, {"state": "the saddle", "is": "a saddle", "energy_eV": -1.45, "lengths_Å": {"Ti145–O139": 1.79, "Cl146–Ti133": 2.32, "Ti145–Cl146": 3.13, "O139–Ti133": 2.13}, "angles_deg": {"Cl146–Ti145–O139": 64, "Ti133–O139–Ti145": 135, "Ti145–Cl146–Ti133": 82, "O139–Ti133–Cl146": 79}, "bonded_neighbours_Å": {"O139": "Ti145 1.79, Ti115 2.02, Ti133 2.13", "Ti145": "O139 1.79, Cl149 2.19, Cl147 2.23, Cl148 2.23", "Cl146": "Ti133 2.32"}, "bader_charges_e": {"Ti133": 2.31, "O139": -1.16, "Ti145": 2.1, "Cl146": -0.59, "sum over the atoms from the gas": -0.08}, "gap_eV": {"r²SCAN+rVV10": 2.55, "HSE06-D3(BJ)": 3.55}, "dipole_e_Å": -0.28, "other_bonds_since_the_reactants": "Ti135–Cl148 and Ti138–Cl147 formed"}, {"state": "the path's end", "is": "a minimum", "energy_eV": -1.7, "lengths_Å": {"Ti145–O139": 1.77, "Cl146–Ti133": 2.23, "Ti145–Cl146": 4.0, "O139–Ti133": 2.14}, "bonded_neighbours_Å": {"O139": "Ti145 1.77, Ti115 2.05, Ti133 2.14", "Ti145": "O139 1.77, O129 2.19, Cl149 2.19, Cl148 2.29, Cl147 2.29", "Cl146": "Ti133 2.23"}, "bader_charges_e": {"Ti133": 2.3, "O139": -1.14, "Ti145": 2.12, "Cl146": -0.52, "sum over the atoms from the gas": -0.03}, "gap_eV": {"r²SCAN+rVV10": 2.51, "HSE06-D3(BJ)": 3.49}, "dipole_e_Å": -0.39, "other_bonds_since_the_reactants": "O129–Ti145, Ti135–Cl148 and Ti138–Cl147 formed"}]}, "structures": {"about": "Positions in Å of the reacting groups and the atoms that hold them, with the vacuum along +z. The slab is periodic in its plane, so two bonded atoms may be printed a cell apart. The minima and saddles are r²SCAN+rVV10's."}, "run_times": ["search for the step's paths with the learned potential PET-MAD and D3(BJ) (149 atoms): 2,708 s on 16 vCPUs (Intel Xeon).", "first guesses at the step's saddles with the learned potential PET-MAD and D3(BJ) (149 atoms): 451 s on 16 vCPUs (Intel Xeon).", "searches for saddles and their ends with a learned potential, and not DFT, 3 runs (149 atoms): 11 to 160 s each on one shared H100.", "turning groups about their bonds, with no energies: 3 s on 4 vCPUs (AMD EPYC).", "relaxations with a learned potential, and not DFT, 2 runs (149 atoms): 27 to 52 s each on one shared H100.", "checks of the proposed structures with the learned potential PET-MAD and D3(BJ), 2 runs (149 atoms): 28 to 404 s each on 8 vCPUs (Intel Xeon).", "r²SCAN+rVV10 relaxation in VASP, with the learned potential PET-MAD choosing the steps, 8 runs (144 to 149 atoms): 683 to 1,679 s each on 32 vCPUs (AMD EPYC, Intel Xeon).", "r²SCAN+rVV10 single point in VASP, after a rough start in RPBE, 11 runs (144 to 149 atoms): 384 to 2,438 s each on 32 vCPUs (AMD EPYC, Intel Xeon).", "r²SCAN+rVV10 relaxation of a molecule in VASP, with the learned potential PET-MAD choosing the steps (5 atoms): 191 s on 8 vCPUs (AMD EPYC).", "r²SCAN+rVV10 single point of a molecule in VASP, after a rough start in RPBE (5 atoms): 210 s on 8 vCPUs (AMD EPYC).", "r²SCAN+rVV10 search for saddles and their ends in VASP, with the learned potential PET-MAD choosing the steps (149 atoms): 13,773 s on 32 vCPUs (AMD EPYC).", "search for the lowest product with the learned potential PET-MAD and D3(BJ) (149 atoms): 705 s on 16 vCPUs (AMD EPYC).", "rev-vdW-DF2 single point of a molecule in VASP, after a rough start in RPBE (5 atoms): 841 s on 8 vCPUs (AMD EPYC).", "RPBE single point of a molecule in VASP, after a rough start in RPBE (5 atoms): 155 s on 8 vCPUs (AMD EPYC).", "HSE06-D3(BJ) single point of a molecule in VASP, after a rough start in RPBE (5 atoms): 67 s on 8 vCPUs (AMD EPYC).", "rev-vdW-DF2 single point in VASP, after a rough start in RPBE, 5 runs (144 to 149 atoms): 616 to 2,873 s each on 16 vCPUs (AMD EPYC, Intel Xeon).", "RPBE single point in VASP, after a rough start in RPBE, 5 runs (144 to 149 atoms): 501 to 1,710 s each on 16 vCPUs (AMD EPYC, Intel Xeon).", "HSE06-D3(BJ) single point in VASP, after a rough start in RPBE, 5 runs (144 to 149 atoms): 2,031 to 4,567 s each on 32 vCPUs (AMD EPYC, Intel Xeon).", "r²SCAN+rVV10 force constants by finite differences in VASP, 5 runs (144 to 149 atoms): 7,213 to 17,253 s each on 32 vCPUs (AMD EPYC).", "r²SCAN+rVV10 force constants by finite differences in VASP (5 atoms): 1,065 s on 8 vCPUs (Intel Xeon)."]}